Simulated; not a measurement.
{"formula": "NaSbS2", "space_group": "P-1", "property": "relaxed structure and ground state", "method": {"name": "LAK", "program": "VASP 6.6.1", "in_general": "The crystal is relaxed with density functional theory in VASP, a plane-wave PAW code, using LAK, a meta-GGA functional, with spin. DFT starts from a learned potential's guess (PET-MAD or PET-OMat) where that lies near the starting structure, and from the starting structure too where the guess goes far. A few collinear magnetic orders are tried wherever a moment survives, and the relaxation keeps the starting symmetry unless such an order lowers it. All this is at 0 K, for perfectly ordered crystals, without zero-point energy, spin–orbit coupling, a Hubbard U or long-range dispersion forces. VASP gives the energies, forces and stresses, and our own optimiser moves the atoms and the cell, with the stress corrected for the finite cutoff.", "caveats": ["It was published in P-1, but has C2/c within 0.1 Å."]}, "structure": {"cell": {"a": 5.94, "b": 5.94, "c": 6.936, "alpha": 113.81, "beta": 113.88, "gamma": 90.72}, "sites": [["Na", "2i", 0.1348, 0.3688, 0.252], ["Sb", "2i", 0.401, 0.0988, 0.7498], ["S", "2i", 0.1886, 0.8672, 0.2555], ["S", "2i", 0.3667, 0.6887, 0.7558]], "relaxed_in": "LAK", "starting_structure": "a measured one from the Crystallography Open Database", "before_relaxation": {"space_group": "P-1", "cell": {"a": 5.825, "b": 5.828, "c": 6.833, "alpha": 113.46, "beta": 113.48, "gamma": 90.07}, "sites": [["Na", "2i", 0.1338, 0.3684, 0.2495], ["Sb", "2i", 0.3972, 0.1027, 0.75], ["S", "2i", 0.1907, 0.8681, 0.2594], ["S", "2i", 0.3681, 0.6909, 0.7601]]}}, "values": {"volume_Å3_per_atom": 25.02, "density_g_per_cm3": 3.47, "formation_energy_eV_per_atom": -0.816, "band_gap_eV": 1.47, "least_direct_gap_eV": 1.47, "magnetic_order": "none"}, "measured": ["Measured at an unlisted temperature: a = 5.825 Å, b = 5.828 Å, c = 6.833 Å, α = 113.46°, β = 113.48° and γ = 90.07° (Zhurnal Strukturnoi Khimii 20, 148, 1979; COD 1530128). The relaxed volume is 4.5% larger. In the measured cell, the relaxed fractional coordinates put every atom within 0.04 Å of its measured place."], "notes_on_the_results": {"notes": ["Relaxed NaSbS₂: space group P-1, which is within 0.1 Å of space group C2/c, 8 atoms in the primitive cell, 25.02 Å³ per atom, 3.47 g/cm³", "Neighbours: Na has 6 S at 2.90 to 3.01 Å [NaS₆ octahedron, angles 77 to 101°]. Sb has 4 S (2 at 2.46 and 2 at 2.81 Å, the nearest two 99° apart) [SbS₄, with angles of 86 to 177°]. S1 has 2 Sb at 2.46 and 2.81 Å and 3 Na (1 at 2.92, 1 at 2.96 and 1 at 3.01 Å). S2 has 2 Sb at 2.46 and 2.81 Å and 3 Na (1 at 2.90, 1 at 2.97 and 1 at 3.00 Å). The shortest Sb–Sb distance is 3.85 Å and Na–Sb 3.94 Å.", "Formation energy: −0.816 eV per atom, from bcc Na (space group Im-3m), rhombohedral Sb (space group R-3m) and orthorhombic S₈ (space group Fddd).", "Magnetism: no moments survive from a start with parallel spins.", "Band gap (LAK): 1.47 eV, direct, at the zone-boundary point k = (0.5, −0.5, 0). Here k is in the reciprocal axes of the conventional cell."]}, "run_times": {"this_calculation": ["VASP, LAK single point (8 atoms, 36 k-points, spin-polarised, light settings): 4.7 min on 4 vCPUs (AMD EPYC).", "The learned potential PET-OMat, finite-difference Hessian to precondition DFT's relaxation, 2 runs (8 atoms): 9 to 12 s each on 4 vCPUs (AMD EPYC).", "VASP, LAK relaxation, 2 runs (8 atoms): 9.7 min (36 k-points, 9 steps) and 15 min (120 k-points, 7 steps) on 16 vCPUs (AMD EPYC).", "VASP, LAK single point with band energies (8 atoms, 4×4×4 k-mesh, bands at 274 k-points): 13 min on 16 vCPUs (AMD EPYC).", "Together these used 10 vCPU-hours."]}}